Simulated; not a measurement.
{"formula": "GaBO3", "space_group": "R-3c", "property": "Raman spectrum", "method": {"name": "harmonic modes at Γ, from force constants, Born charges and Raman tensors by perturbation theory in r²SCAN, with Placzek's formula for a powder's areas at 532 nm and 300 K, off resonance", "program": "The DFT code, with our own scripts for the modes, their symmetries and their areas", "known_error": "In our tests on 40 insulators, half of 110 measured Raman lines were met within 1.4%, and nine in ten within 7%; the line of largest area was the one that is measured strongest in 8 of 10 crystals (whose spectra we took from memory), and no efficiency was set against a measured one."}, "notes": ["Strongest means of largest area. Widths aren't calculated, and a narrow line may stand taller.", "Only a few kinds of bond are examined in naming a mode's motion, so it may also stretch others.", "The remaining notes are on the crystal's structure and ground state.", "The gap in r²SCAN is typically 20 to 30% too narrow, by our tests."], "caution": "Some of these results are doubtful; see the notes after them.", "structure": {"cell": {"a": 4.572, "c": 14.198}, "sites": [["Ga", "6b", 0, 0, 0], ["B", "6a", 0, 0, 0.25], ["O", "18e", 0.301, 0, 0.25]], "relaxed_in": "r²SCAN", "starting_structure": "a measured one from the Crystallography Open Database"}, "values": {"lines_allowed_by_symmetry": 5, "strongest_line_cm-1": 1251, "strongest_line_percent_of_area": 31, "strongest_line_efficiency_1e-9_per_cm_per_sr": 7.4, "total_efficiency_1e-9_per_cm_per_sr": 24, "lines": [{"frequency_cm-1": 292, "symmetry": "Eg", "area_percent_of_strongest": 63, "kinetic_energy_and_motion": "O 85%; shifts BO₃ groups"}, {"frequency_cm-1": 400, "symmetry": "Eg", "area_percent_of_strongest": 92, "kinetic_energy_and_motion": "O 98%; turns BO₃ groups"}, {"frequency_cm-1": 667, "symmetry": "Eg", "area_percent_of_strongest": 2, "kinetic_energy_and_motion": "O 92%; bends BO₃ groups"}, {"frequency_cm-1": 937, "symmetry": "A1g", "area_percent_of_strongest": 61, "kinetic_energy_and_motion": "O 100%; stretches B–O symmetrically"}, {"frequency_cm-1": 1251, "symmetry": "Eg", "area_percent_of_strongest": 100, "kinetic_energy_and_motion": "B 76%, O 24%; stretches B–O antisymmetrically"}], "optical_modes_by_where_symmetry_allows_them": {"Raman": "A1g + 4Eg", "infrared": "3A2u + 5Eu", "neither Raman nor infrared": "2A1u + 3A2g"}, "mean_electronic_permittivity": 3.46}, "ground_state": {"method": "r²SCAN", "program": "dft", "energy_above_hull_meV_per_atom": 0, "magnetic_order": "none"}, "notes_on_the_results": {"notes": ["The line at 400 cm⁻¹ is 92% as strong as the strongest, so a small error could make them change places.", "A separate calculation of its harmonic spectrum, by frozen waves, found no imaginary mode at its own wavevectors."]}, "run_times": {"this_property": ["r²SCAN DFPT Γ-point phonons, permittivity and Born charges with their ground state (10 atoms, 100 k-points, further k-points of its own for the field's response): 11 s on 16 vCPUs (AMD EPYC).", "r²SCAN DFPT Raman tensors and χ⁽²⁾ with their ground state (10 atoms, 4×4×4 k-mesh, 5×5×5 k-mesh for the density and further k-points of its own for the field's response): 20 s on 16 vCPUs (AMD EPYC).", "Together these used 8.3 vCPU-minutes."]}}